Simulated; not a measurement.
{"formula": "BaWN3", "space_group": "P2", "property": "band gap", "method": {"name": "HSE06, without phonons or spin–orbit coupling, but for the values that name the coupling", "program": "dft", "known_error": "In our tests on 150 semiconductors to which it gave 1 to 4 eV, HSE06 missed the measured gap by 0.3 eV on average, and was up to about 1 eV too narrow in ionic ones."}, "notes": ["The change that spin–orbit coupling makes to the gap is from HSE06 made self-consistent with it.", "Coordinates of k are in the reciprocal axes of the conventional cell."], "caution": "The crystal's structure or ground state is in some doubt; see the notes after the results.", "values": {"band_gap_eV": 1.74, "gap_type": "indirect", "valence_top_at": "zone-boundary point k = (0.5, 0, −0.5)", "conduction_bottom_at": "zone-boundary point k = (0, 0.5, 0)", "least_direct_gap_eV": 2.1, "least_direct_gap_at": "zone-boundary point k = (0.5, 0, −0.5)", "band_gap_with_spin_orbit_eV": 1.75, "least_direct_gap_with_spin_orbit_eV": 2.11}, "structure": {"cell": {"a": 5.62, "b": 5.628, "c": 5.917, "beta": 97.12}, "sites": [["Ba", "2e", 0.2427, 0, 0.2636], ["W", "2e", 0.2374, 0.5367, 0.8167], ["N", "1a", 0, 0.6362, 0], ["N", "1c", 0.5, 0.3768, 0], ["N", "2e", 0.076, 0.339, 0.596], ["N", "2e", 0.3152, 0.8083, 0.6925]], "relaxed_in": "r²SCAN", "starting_structure": "a calculated one from the Alexandria database"}, "ground_state": {"method": "r²SCAN", "program": "dft", "energy_above_hull_meV_per_atom": 86, "band_gap_eV": 1.21, "band_gap_with_spin_orbit_eV": 1.21, "magnetic_order": "none"}, "notes_on_the_results": {"notes": ["The remaining notes are on the crystal's structure and ground state.", "The crystal's relaxation began in space group P1 with 10 atoms in the primitive cell, and ended within 0.03 Å of the higher symmetry of space group P2.", "Another structure of this formula, one from the Materials Project in space group P2_1/c, lies 49 meV per atom below the crystal."]}, "run_times": {"this_property": ["HSE06 single point with band energies, 2 runs (10 atoms): 19 s (3×3×3 k-mesh, bands at 2 k-points) and 36 s (90 k-points, bands at 8 k-points) on 16 vCPUs (Intel Xeon).", "HSE06+SOC single point with band energies (10 atoms, 3×3×3 k-mesh, bands at 2 k-points): 80 s on 16 vCPUs (Intel Xeon).", "Together these used 36 vCPU-minutes."]}}